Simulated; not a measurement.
{"formula": "Cu3SbS4", "space_group": "Pmn2_1", "property": "surface energy and work function", "of": {"face": "(1 0 0)", "terminations": ["CuSbS2, with Cu2S2 at 1.89 Å beneath it as cut", "Cu2S2, with CuSbS2 at 1.89 Å beneath it as cut"]}, "method": {"name": "r²SCAN on a slab", "program": "dft", "known_error": "In our r²SCAN tests, work functions were 0.2 eV too low on average and up to 0.7 (37 faces of 16 crystals), and five elements' mean surface energies within 21% of measurement; compounds' are untested."}, "notes": ["The surface stress is rough: in our test on one face of a metal, it went from 0.8 to 1.9 N/m with the mesh and the thickness.", "The cut breaks 7.3 Cu–S (2.28 to 2.31 Å) and 2.4 Sb–S (2.43 Å) bonds per nm², for the two new faces together.", "The slab's two sides differ, so its energy and stress are their means, and any pair of numbers is in the order of the terminations.", "The slab is bare and stoichiometric. A learned potential (PET-OMat) chose its cut and starting positions, from which r²SCAN relaxed it, with its middle held. A reconstruction may have been missed, and no other thickness was tried.", "The values leave out spin–orbit coupling.", "The remaining notes are on the crystal's structure and ground state.", "A real form can lie above another if it is made at high pressure or temperature. DFT can also misrank two forms, as r²SCAN puts rutile above anatase, and hcp Co above bcc.", "r²SCAN puts Cu's and Ag's filled d levels too high, so such a compound's gap is typically 0.6 to 1.1 eV too narrow, and can close."], "caution": "Some of these results are doubtful; see the notes after them.", "structure": {"cell": {"a": 7.551, "b": 6.544, "c": 6.266}, "sites": [["Cu", "2a", 0, 0.1664, 0], ["Cu", "4b", 0.2514, 0.3316, 0.499], ["Sb", "2a", 0, 0.8333, 0.5026], ["S", "2a", 0, 0.1802, 0.6356], ["S", "2a", 0, 0.8324, 0.1145], ["S", "4b", 0.2388, 0.3428, 0.1352]], "relaxed_in": "r²SCAN", "starting_structure": "a calculated one from the Materials Project", "slab": {"atoms": 32, "thickness_A": 15.1, "surface_cell": {"a": 6.27, "b": 6.54, "gamma": 90.0}}}, "values": {"mean_surface_energy_J_per_m2": 0.3, "work_function_eV": [5.31, 5.68], "mean_tensile_surface_stress_averaged_over_directions_N_per_m": 0.4, "outer_atoms_move_out_from_slab_middle_A": [{"Cu": -0.55, "Sb": 0.2, "S": -0.01}, {"S": {"least": -0.08, "greatest": 0.2}, "Cu": {"least": -0.61, "greatest": -0.47}}]}, "ground_state": {"method": "r²SCAN", "program": "dft", "energy_above_hull_meV_per_atom": 21, "magnetic_order": "none"}, "notes_on_the_results": {"notes": ["The atoms of so soft a crystal can stay where the learned potential left them, with forces under the limit, so the outer atoms' moves are unsure.", "The remaining notes are on the crystal's structure and ground state.", "Another structure of this formula, a measured one (COD 9011133) in space group I-42m, lies 7 meV per atom below the crystal."]}, "run_times": {"this_property": ["The learned potential PET-OMat, first guess at the structure, which DFT may not use (16 atoms): 10 s on 4 vCPUs (AMD EPYC).", "The learned potential PET-OMat, screening and relaxations of candidate slabs, 3 runs (at most 112 atoms): from 70 s (1 face) to 4.2 min (13 faces) on 16 vCPUs (AMD EPYC), summing to 6.6 min.", "r²SCAN relaxation in a fixed cell, 4 runs (cell with vacuum): from 50 s (32 atoms, 30 k-points, 4 steps) to 94 s (32 atoms, 36 k-points, 5 steps) on 16 vCPUs (AMD EPYC), summing to 4.8 min.", "r²SCAN single point, 7 runs: from 31 s (16 atoms, 9×9×9 k-mesh) to 2.1 min (32 atoms, 81 k-points, cell with vacuum) on 16 vCPUs (AMD EPYC), summing to 8.8 min.", "r²SCAN single point with band energies (48 atoms, 54 k-points, bands at 14 k-points, cell with vacuum): 2.0 min on 16 vCPUs (AMD EPYC).", "Together these used 5.9 vCPU-hours.", "These runs were for 4 cuts of its faces together."]}}